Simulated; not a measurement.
{"formula": "Ge2ON2", "space_group": "Cmc2_1", "property": "point defect", "of": {"defect": "N vacancy"}, "method": {"name": "DD-RSH-CAM supercell at one k-point, with the atoms held where r²SCAN left them after a search in PBEsol, and corrected for its size", "program": "VASP 6.6.1, with our DFT code for the band gap and the permittivities, and pydefect 0.10.1 for the correction", "known_error": "Seven anion vacancies' levels were 0.2 eV from measured ones on average."}, "notes": ["Charges from +3 to −3 were calculated, in a supercell of 60 atoms whose images lie 9.8 Å apart. There, at one mean-value k-point, away from Γ, VASP relaxed 21 defect structures with PBEsol, and then, with r²SCAN, the best at each charge that the defect held. A relaxation stops, often at its first step in the second functional, once it is predicted to gain under 4 meV more in the first or 8 meV in the second, and that gain is counted. One that runs out of steps may have up to 50 meV left. The size correction (after Kumagai and Oba) uses a static permittivity of 6.6 to 7.6 by axis.", "Only the nearest neighbours are listed, so longer bonds may be left out.", "The remaining notes are on the crystal's structure and ground state.", "The gap in r²SCAN is typically 20 to 30% too narrow, by our tests."], "caution": "Some of these results are doubtful; see the notes after them.", "values": {"host_band_gap_eV": 5.72, "stable_charges": [3, 1, 0, -1], "further_charges_may_be_stable": true, "transition_levels": [{"charges": "+3/+1", "above_valence_band_eV": 1.41, "below_conduction_band_eV": 4.3}, {"charges": "+1/0", "above_valence_band_eV": 3.78, "below_conduction_band_eV": 1.94}, {"charges": "0/-1", "above_valence_band_eV": 3.81, "below_conduction_band_eV": 1.91}]}, "structure": {"cell": {"a": 9.33, "b": 5.775, "c": 5.124}, "sites": [["Ge", "8b", 0.1751, 0.1542, 0], ["O", "4a", 0, 0.2404, 0.0817], ["N", "8b", 0.2083, 0.1283, 0.6508]], "relaxed_in": "r²SCAN", "starting_structure": "a measured one from the Crystallography Open Database"}, "ground_state": {"method": "r²SCAN", "program": "our DFT code", "energy_above_hull_meV_per_atom": 4, "magnetic_order": "none"}, "notes_on_the_results": {"notes": ["VASP then ran DD-RSH-CAM on seven of the defect's structures and on the perfect cell, with the atoms held. Those are the states that were stable in r²SCAN or might become so, and the hybrid hasn't tested any other charge. The valence-band top is the perfect cell's highest level, moved by r²SCAN's step from its k-point to the true top, and the gap of 5.7 eV is DD-RSH-CAM's by our DFT code. DD-RSH-CAM's share of exact exchange falls from 100% at short range to 26% at long range, which is the inverse of the crystal's electronic permittivity, and is half way between at 0.4 Å.", "As the Fermi level rises through the gap, the defect's charge goes from +3 to +1, then 0, then −1. (+3/+1) lies 1.41 eV above the valence-band top and 4.30 eV below the conduction-band bottom. It takes more than one electron at once (negative U), and there the charge +2 lies 0.53 eV higher. (+1/0) lies 3.78 eV above the valence-band top and 1.94 eV below the conduction-band bottom. (0/−1) lies 3.81 eV above the valence-band top and 1.91 eV below the conduction-band bottom.", "Counting from the valence-band top, the study from r²SCAN's energies, in HSE06's gap of 4.4 eV, has (+3/+1) at 0.42 eV; (+1/0) at 2.56 eV; (0/−1) at 2.79 eV. That puts (+3/+1) 4.01 eV, (+1/0) 1.87 eV and (0/−1) 1.64 eV below HSE06's conduction-band bottom.", "At a charge of +3, one Ge atom nearby moves 1.0 Å away from the site, and then has 2 O at 1.73 to 2.04 Å and 2 N at 1.81 Å, while one other Ge atom moves 1.0 Å away from the site. At a charge of +1, one Ge atom nearby moves 1.1 Å away from the site, and then has 2 O at 1.74 to 2.01 Å and 2 N at 1.81 Å. At a charge of 0, with one unpaired electron and 64% of the atoms' spin on two Ge and one O, its 3 nearest Ge (at first 1.83 Å away) move by up to 0.3 Å inwards. At a charge of −1, its 3 nearest Ge (at first 1.83 Å away) move by up to 0.4 Å inwards.", "At a charge of 0, DD-RSH-CAM leaves a force of 1.2 eV/Å, net of any in the perfect cell, on an atom, so that state might gain up to some tenths of an eV by relaxing.", "The study in r²SCAN has these doubts, which the hybrid hasn't tested. With the Fermi level at the valence-band top, O on N's site and a distant vacancy of O together cost 2.6 eV less, so there this vacancy may turn into such a pair.", "The charge 0 is stable by only 0.02 eV, which is within this method's error, so it may not be stable at all. In the study in r²SCAN, the last hole at a charge of +3 is bound hardly more deeply, if at all, than one that traps itself in the perfect crystal, which gains 0.40 eV with its self-interaction avoided. So it may belong or pass to the host, and that charge may not be stable. In our tests on nine oxides of Zn, Cd or main-group metals, DD-RSH-CAM's gap was always wider than the measured one, by 0.7 eV on average. So this gap may be too wide, and levels may lie nearer one edge or both than is given.", "The remaining notes are on the crystal's structure and ground state.", "Only estimates put some other structures of this formula higher, so one may still be lower. They rest partly on a stored DFT result in VASP's r²SCAN, shifted by a fit to the scale of our DFT code's r²SCAN, and partly on structures that a learned potential relaxed, and DFT didn't."]}, "run_times": {"this_property": ["Our DFT code, r²SCAN DFPT permittivity and Born charges with their ground state (10 atoms, 72 k-points, further k-points of its own for the field's response): 17 s on 16 vCPUs (Intel Xeon).", "Our DFT code, RPA@r²SCAN dielectric matrix at one q-point with its ground state (10 atoms, 4 k-points, 1,239 empty bands, 150 eV screening cutoff): 22 s on 16 vCPUs (AMD EPYC).", "Our DFT code, DD-RSH-CAM single point (10 atoms, 48 k-points): 25 s on 16 vCPUs (AMD EPYC).", "Our DFT code, DD-RSH-CAM's screened stand-in single point with band energies (10 atoms, 48 k-points, bands at 2 k-points): 54 s on 16 vCPUs (AMD EPYC).", "Our DFT code, r²SCAN single point (10 atoms, 72 k-points): 11 s on 4 vCPUs (AMD EPYC).", "Our DFT code, HSE06 single point with band energies (10 atoms, 48 k-points, bands at 2 k-points): 41 s on 16 vCPUs (AMD EPYC).", "Our DFT code, r²SCAN single point with band energies (10 atoms, 180 k-points, bands at 4 k-points): 15 s on 4 vCPUs (AMD EPYC).", "Our DFT code, r²SCAN DFPT Γ-point phonons, permittivity and Born charges with their ground state (10 atoms, 72 k-points, further k-points of its own for the field's response): 11 s on 16 vCPUs (AMD EPYC).", "pydefect, finite-size charge corrections, 30 runs: 2 to 3 s each on 4 vCPUs, summing to 68 s.", "Its runs, timed or not, include those on the perfect crystal, and the semilocal search for the defect's structures."]}}